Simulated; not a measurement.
{"formula": "Y2Pd4AlGe3", "space_group": "P-4m2", "property": "plasma frequency and Fermi velocity", "method": {"name": "r²SCAN", "program": "The DFT code and BoltzTraP2 26.3.1", "known_error": "In our tests on 28 metals, its plasma frequencies missed the measured ones by 13% in the median and were mostly too high, most of all in the magnets Fe and FeSn, at 1.7 and 2.6 times the measured."}, "notes": ["BoltzTraP2 interpolated the bands from 1768 irreducible k-points. The sums over the Fermi surface are at 300 K, without spin–orbit coupling. The plasma frequency is Drude's, unscreened. All electrons are taken to have one mean free path λ, which isn't calculated. Correlations that make electrons heavier are left out."], "values": {"plasma_frequency_eV": 4.78, "rms_fermi_velocity_1e5_m_per_s": 5.67, "resistivity_times_mean_free_path_1e-16_ohm_m2": 12.9, "lowest_plasma_frequency_eV": 3.96, "highest_plasma_frequency_eV": 5.14, "resistivity_times_mean_free_path_along_best_axis_1e-16_ohm_m2": 11.1, "resistivity_times_mean_free_path_along_worst_axis_1e-16_ohm_m2": 19.2}, "structure": {"cell": {"a": 4.172, "c": 10.445}, "sites": [["Y", "2g", 0, 0.5, 0.2471], ["Pd", "1a", 0, 0, 0], ["Pd", "1b", 0.5, 0.5, 0], ["Pd", "2g", 0, 0.5, 0.6333], ["Al", "1c", 0.5, 0.5, 0.5], ["Ge", "1d", 0, 0, 0.5], ["Ge", "2g", 0, 0.5, 0.8657]], "relaxed_in": "r²SCAN", "starting_structure": "a calculated one from the Alexandria database"}, "ground_state": {"method": "r²SCAN", "program": "dft", "energy_above_hull_meV_per_atom": 52, "magnetic_order": "none"}, "notes_on_the_results": {"notes": ["The plasma frequency is 5.14 eV in the ab plane and 3.96 along c, with a root mean square of 4.78. On their own k-mesh, these sums have 0.49 states per eV and atom at the Fermi level.", "The resistivity times λ is 11.1 × 10⁻¹⁶ Ω m² in the ab plane and 19.2 along c, with a harmonic mean of 12.9."]}, "run_times": {"this_property": ["r²SCAN single point with band energies (10 atoms, 256 k-points, bands at 50 k-points): 20 s on 4 vCPUs (AMD EPYC).", "r²SCAN single point with band energies, 9 runs (10 atoms, 256 k-points): from 12 s (bands at 126 k-points) to 49 s (bands at 884 k-points) on 16 vCPUs (AMD EPYC), summing to 4.0 min.", "BoltzTraP2, band interpolation and Boltzmann transport, 5 runs (10 atoms, 7 bands): from 5 s (50 irreducible k-points) to 24 s (1,768 irreducible k-points) on 4 vCPUs (Intel Xeon), summing to 49 s.", "Together these used 68 vCPU-minutes."]}}